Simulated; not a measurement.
{"subject": "Diffusion of Na along the Σ11 (113)[1-10] symmetric tilt boundary of Cu (fcc)", "series": ["Solutes and the host's own atoms diffusing along the Σ11 (113)[1-10] symmetric tilt boundary of Cu (fcc), in which the moving element changes", "Diffusion of Na along grain boundaries of Cu (fcc), in which the boundary changes", "Diffusion of Na along the Σ11 (113)[1-10] symmetric tilt boundary of metals, in which the host changes"], "method": "Plane-wave PAW r²SCAN, at a cutoff of 450 eV, with no spin–orbit coupling, zero-point energy, tunnelling or entropy. The periodic cell has 176 sites and one defect, 9.8 Å from its images. Its size is fixed, as are the atoms at its second boundary, 12.0 Å away. The perfect crystal's cell has 108 sites, and meshes that are about as dense. A learned potential proposed the defect's forms and the hops between them, some of several atoms at once, within about 4.5 Å of the boundary. An optimiser of ours then relaxed on r²SCAN's forces the forms that might be lowest, and the forms and saddles of the lowest routes, aiming at 0.03 eV/Å, on 4 k-points and with a Gaussian smearing of 0.25 eV. Those runs had no spin. It passed by those of the host's hops that the potential, corrected by the case's DFT results, put about 0.3 eV or more under their route's top. Hops in which atoms pass from site to site in a ring round the cell were left out. Each relaxed hop was traced from end to end, in steps that move no atom by more than about 1 Å, so a short one may have no points but its ends and its top. No frequencies were calculated. Each energy is a single point on 30 k-points, with a search for lower electronic states, extrapolated from a smearing of 0.15 eV. There the program solves a few k-points and interpolates to the rest, and the search's trials take a coarser mesh. The other methods are such single points on r²SCAN's deciding structures, on 30 k-points, scaled to their own volume of Cu: PBEsol (360 eV, lengths × 0.9964) and RPBE (360 eV, lengths × 1.0269). Lengths, charges and moments are r²SCAN's. A route is a chain of hops that carries Na on without end, at least partly along the named direction, and its migration barrier is its highest point over that defect's lowest form. A guest and its vacancy or extra atom travel together, within about half the cell's width, so routes on which they part are left out. Each activation energy counts from the lowest state in its own cell, so where the boundary binds the mover it can have a higher one than the crystal and still carry more. An activation energy adds the cost of forming that defect from the lowest state of Na in the same cell, with the host's atoms taken from or given to the perfect crystal.", "known_errors": "In random cases without a gap, a second search, twice as hard and on another potential, changed the easiest direction's value by 0.03 eV on average (2% of the mean value), and by over 0.1 eV in 4 of 32, and the other direction's by 0.02 eV on average (1% of the mean value), and by over 0.1 eV in 3 of 32. In tests, mostly of metals' grain boundaries, a new search in a cell of about twice the area changed the easiest direction's value by 0.15 eV on average (8% of the mean value), and by over 0.1 eV in 7 of 12, and the other direction's by 0.13 eV on average (6% of the mean value), and by over 0.1 eV in 3 of 11. One ordered boundary or interface at 0 K isn't a real one, which is more disordered and has many routes.", "lab_check": "This sort missed its lab check, of activation energies in metals. Differences between guests in one metal were off by 0.41 eV, or 148% of their measured size. Differences between metals' self-diffusion were off by 0.50 eV, or 54% of their measured size. Most guests' measurements are of the triple product, which includes segregation, and were compared with the route's top over the guest in the perfect crystal. The median of three of our higher-energy boundaries stood for a polycrystal. Each was taken in its easiest direction, though a real polycrystal needs the harder ones too.", "clean_boundary": {"method": "r²SCAN", "crystal": "fcc", "sigma": 11, "disorientation_deg": 50.48, "energy_J_m2": 0.348, "excess_volume_A": 0.14, "work_of_separation_J_m2": 3.36, "roomiest_hole_radius_A": 1.92, "roomiest_hole_radius_in_the_bulk_A": 1.79, "repeat_in_coincidence_cells": 1, "found_by": "A search of 2,376 trials on interatomic potentials, ranked by the learned PET-MAD, varied the grains' slide, the boundary's number of atoms and its repeat, at the crystal's composition. r²SCAN relaxed the lowest candidates, and this is the lowest of those that ended soundly, or the simplest that ties with it."}, "in_the_perfect_crystal": [{"defect": "Na on a site", "searched": {"PET-MAD": {"starts": 5, "forms": 1}, "r²SCAN": {"forms": 1}}, "forms": [{"form": "A", "Na": {"neighbours_A": {"Cu": [2.61, 2.61, 2.61, 2.61, 2.61, 2.61, 2.61, 2.61, 2.61, 2.61, 2.61, 2.61]}, "next_atom_beyond_those_A": 3.55, "Voronoi_volume_A3": 12.5, "from_the_nearest_Cu_site_A": 0.0, "Bader_charge_e": 0.74}, "over_the_lowest_form_eV": {"r²SCAN": 0.0}}], "lowest_form_over_the_lowest_state_of_Na_here_eV": {"r²SCAN": 0.0, "PBEsol": 0.0, "RPBE": 0.0}}, {"defect": "Na in place of Cu, with one Cu vacancy", "searched": {"PET-MAD": {"starts": 20, "forms": 6, "paths": 8}, "r²SCAN": {"forms": 2, "paths": 2}}, "forms": [{"form": "A", "Na": {"neighbours_A": {"Cu": [2.51, 2.51, 2.52, 2.52, 2.63, 2.63, 2.79, 2.79, 2.8, 2.8, 2.95, 3.2, 3.21]}, "next_atom_beyond_those_A": 3.61, "Voronoi_volume_A3": 14.6, "from_the_nearest_Cu_site_A": 0.47, "Bader_charge_e": 0.75}, "emptiest_Cu_site_before_it_was_emptied": {"neighbours_A": {"Cu": [2.53, 2.53, 2.53, 2.53, 2.53, 2.53, 2.53, 2.53, 2.53, 2.53, 2.53, 2.53]}, "next_atom_beyond_those_A": 3.58, "Voronoi_volume_A3": 11.4}, "nearest_atom_to_that_site_now_A": 2.06, "Na_to_that_A": 2.06, "over_the_lowest_form_eV": {"r²SCAN": 0.0}}, {"form": "B", "Na": {"neighbours_A": {"Cu": [2.6, 2.6, 2.6, 2.6, 2.6, 2.61, 2.61, 2.61, 2.62, 2.62, 2.62, 2.62]}, "next_atom_beyond_those_A": 3.54, "Voronoi_volume_A3": 12.6, "from_the_nearest_Cu_site_A": 0.02, "Bader_charge_e": 0.74}, "emptiest_Cu_site_before_it_was_emptied": {"neighbours_A": {"Cu": [2.53, 2.53, 2.53, 2.53, 2.53, 2.53, 2.53, 2.53, 2.53, 2.53, 2.53, 2.53]}, "next_atom_beyond_those_A": 3.58, "Voronoi_volume_A3": 11.4}, "nearest_atom_to_that_site_now_A": 2.43, "Na_to_that_A": 4.36, "over_the_lowest_form_eV": {"r²SCAN": 0.34}}], "lowest_form_over_the_lowest_state_of_Na_here_eV": {"r²SCAN": 0.81, "PBEsol": 0.9, "RPBE": 0.67}, "main_hops": [{"hop": 1, "between_forms": ["A", "A"], "atoms_that_move_A": [["Na", 1.6]], "Na_at_the_top": {"neighbours_A": {"Cu": [2.44, 2.44, 2.45, 2.45, 2.82, 2.82, 2.82, 2.82]}, "next_atom_beyond_those_A": 3.3, "Voronoi_volume_A3": 15.6, "Bader_charge_e": 0.76}, "top_over_its_two_ends_eV": {"r²SCAN": [0.09, 0.09]}, "top_over_the_lowest_form_eV": {"r²SCAN": 0.09}}, {"hop": 2, "between_forms": ["A", "B"], "atoms_that_move_A": [["Cu", 2.41]], "Cu_at_the_top": {"neighbours_A": {"Cu": [2.33, 2.34, 2.34, 2.35]}, "next_atom_beyond_those_A": 2.72, "Voronoi_volume_A3": 14.3, "Bader_charge_e": 0.03}, "top_over_its_two_ends_eV": {"r²SCAN": [0.8, 0.46]}, "top_over_the_lowest_form_eV": {"r²SCAN": 0.8}}], "lowest_route_in_any_direction": {"hops_in_a_repeat": 7, "repeat_A": 2.53, "highest_hop": 2, "migration_barrier_eV": {"r²SCAN": 0.8, "PBEsol": 0.82, "RPBE": 0.69}}}, {"defect": "Na as an interstitial, or on a site beside an interstitial Cu atom", "not_calculated": "The learned potential put this defect's forms, and any routes that it found, over 1 eV above another's."}], "at_the_boundary": [{"defect": "Na on a site", "searched": {"PET-MAD": {"starts": 21, "forms": 5}, "r²SCAN": {"forms": 3}}, "forms": [{"form": "A", "Na": {"height_A": 0.01, "neighbours_A": {"Cu": [2.6, 2.61, 2.61, 2.62, 2.64, 2.64, 2.65, 2.65, 2.72, 2.73, 2.73, 2.73]}, "next_atom_beyond_those_A": 3.51, "Voronoi_volume_A3": 13.5, "from_the_nearest_Cu_site_A": 0.11, "Bader_charge_e": 0.75}, "over_the_lowest_form_eV": {"r²SCAN": 0.0}}, {"form": "B", "Na": {"height_A": 1.06, "neighbours_A": {"Cu": [2.44, 2.62, 2.62, 2.63, 2.63, 2.63, 2.65, 2.67, 2.67, 2.68, 2.69]}, "next_atom_beyond_those_A": 3.36, "Voronoi_volume_A3": 13.4, "from_the_nearest_Cu_site_A": 0.15, "Bader_charge_e": 0.74}, "over_the_lowest_form_eV": {"r²SCAN": 0.05}}], "lowest_form_over_the_lowest_state_of_Na_here_eV": {"r²SCAN": 0.11, "PBEsol": 0.03, "RPBE": 0.15}}, {"defect": "Na in place of Cu, with one Cu vacancy", "searched": {"PET-MAD": {"starts": 142, "forms": 105, "paths": 255}, "r²SCAN": {"forms": 14, "paths": 12, "further_tops_looked_at": 4}}, "forms": [{"form": "A", "Na": {"height_A": 0.0, "neighbours_A": {"Cu": [2.49, 2.62, 2.63, 2.83, 2.83, 2.84, 2.84, 3.07, 3.08, 3.08, 3.08, 3.19, 3.19]}, "next_atom_beyond_those_A": 3.29, "Voronoi_volume_A3": 16.6, "from_the_nearest_Cu_site_A": 1.2, "Bader_charge_e": 0.78}, "emptiest_Cu_site_before_it_was_emptied": {"height_A": 1.19, "neighbours_A": {"Cu": [2.39, 2.49, 2.51, 2.51, 2.51, 2.51, 2.53, 2.53, 2.57, 2.59, 2.59]}, "next_atom_beyond_those_A": 3.48, "Voronoi_volume_A3": 11.8}, "nearest_atom_to_that_site_now_A": 1.2, "Na_to_that_A": 1.2, "over_the_lowest_form_eV": {"r²SCAN": 0.0}}, {"form": "B", "Na": {"height_A": 0.23, "neighbours_A": {"Cu": [2.46, 2.55, 2.55, 2.68, 2.68, 2.78, 2.79, 3.01, 3.01]}, "next_atom_beyond_those_A": 3.13, "Voronoi_volume_A3": 16.0, "from_the_nearest_Cu_site_A": 0.66, "Bader_charge_e": 0.76}, "emptiest_Cu_site_before_it_was_emptied": {"height_A": 1.19, "neighbours_A": {"Cu": [2.39, 2.49, 2.51, 2.51, 2.51, 2.51, 2.53, 2.53, 2.57, 2.59, 2.59]}, "next_atom_beyond_those_A": 3.48, "Voronoi_volume_A3": 11.8}, "nearest_atom_to_that_site_now_A": 1.91, "Na_to_that_A": 1.91, "over_the_lowest_form_eV": {"r²SCAN": 0.69}}, {"form": "C", "Na": {"height_A": 1.06, "neighbours_A": {"Cu": [2.45, 2.49, 2.52, 2.62, 2.63, 2.83, 2.83, 2.85, 2.86]}, "next_atom_beyond_those_A": 3.31, "Voronoi_volume_A3": 15.7, "from_the_nearest_Cu_site_A": 1.24, "Bader_charge_e": 0.76}, "emptiest_Cu_site_before_it_was_emptied": {"height_A": 1.19, "neighbours_A": {"Cu": [2.39, 2.49, 2.51, 2.51, 2.51, 2.51, 2.53, 2.53, 2.57, 2.59, 2.59]}, "next_atom_beyond_those_A": 3.48, "Voronoi_volume_A3": 11.8}, "nearest_atom_to_that_site_now_A": 1.3, "Na_to_that_A": 1.3, "over_the_lowest_form_eV": {"r²SCAN": 0.74}}, {"form": "D", "Na": {"height_A": 0.36, "neighbours_A": {"Cu": [2.54, 2.55, 2.59, 2.6, 2.71, 2.78, 2.78, 2.82, 2.84, 2.94, 2.94, 3.08]}, "next_atom_beyond_those_A": 3.38, "Voronoi_volume_A3": 15.5, "from_the_nearest_Cu_site_A": 0.48, "Bader_charge_e": 0.76}, "emptiest_Cu_site_before_it_was_emptied": {"height_A": 2.2, "neighbours_A": {"Cu": [2.49, 2.51, 2.51, 2.53, 2.53, 2.54, 2.54, 2.54, 2.54, 2.55, 2.57, 2.57]}, "next_atom_beyond_those_A": 3.55, "Voronoi_volume_A3": 11.5}, "nearest_atom_to_that_site_now_A": 2.1, "Na_to_that_A": 2.1, "over_the_lowest_form_eV": {"r²SCAN": 0.96}}, {"form": "E", "Na": {"height_A": 1.07, "neighbours_A": {"Cu": [2.44, 2.61, 2.62, 2.62, 2.63, 2.64, 2.65, 2.65, 2.67, 2.69, 2.7]}, "next_atom_beyond_those_A": 3.36, "Voronoi_volume_A3": 13.4, "from_the_nearest_Cu_site_A": 0.14, "Bader_charge_e": 0.75}, "emptiest_Cu_site_before_it_was_emptied": {"height_A": 1.19, "neighbours_A": {"Cu": [2.39, 2.49, 2.51, 2.51, 2.51, 2.51, 2.53, 2.53, 2.57, 2.59, 2.59]}, "next_atom_beyond_those_A": 3.48, "Voronoi_volume_A3": 11.8}, "nearest_atom_to_that_site_now_A": 2.24, "Na_to_that_A": 4.33, "over_the_lowest_form_eV": {"r²SCAN": 1.16}}, {"form": "F", "Na": {"height_A": 0.02, "neighbours_A": {"Cu": [2.59, 2.61, 2.62, 2.63, 2.63, 2.65, 2.65, 2.65, 2.73, 2.73, 2.74, 2.74]}, "next_atom_beyond_those_A": 3.47, "Voronoi_volume_A3": 13.5, "from_the_nearest_Cu_site_A": 0.12, "Bader_charge_e": 0.75}, "emptiest_Cu_site_before_it_was_emptied": {"height_A": 3.33, "neighbours_A": {"Cu": [2.51, 2.51, 2.51, 2.52, 2.52, 2.52, 2.52, 2.53, 2.53, 2.54, 2.54, 2.55]}, "next_atom_beyond_those_A": 3.55, "Voronoi_volume_A3": 11.4}, "nearest_atom_to_that_site_now_A": 2.32, "Na_to_that_A": 4.35, "over_the_lowest_form_eV": {"r²SCAN": 1.22}}, {"form": "G", "Na": {"height_A": 1.07, "neighbours_A": {"Cu": [2.44, 2.6, 2.61, 2.61, 2.63, 2.64, 2.65, 2.65, 2.66, 2.67, 2.71]}, "next_atom_beyond_those_A": 3.29, "Voronoi_volume_A3": 13.3, "from_the_nearest_Cu_site_A": 0.14, "Bader_charge_e": 0.74}, "emptiest_Cu_site_before_it_was_emptied": {"height_A": 1.19, "neighbours_A": {"Cu": [2.39, 2.49, 2.51, 2.51, 2.51, 2.51, 2.53, 2.53, 2.57, 2.59, 2.59]}, "next_atom_beyond_those_A": 3.48, "Voronoi_volume_A3": 11.8}, "nearest_atom_to_that_site_now_A": 2.22, "Na_to_that_A": 3.42, "over_the_lowest_form_eV": {"r²SCAN": 1.27}}], "lowest_form_over_the_lowest_state_of_Na_here_eV": {"r²SCAN": 0.0, "PBEsol": 0.0, "RPBE": 0.0}, "main_hops": [{"hop": 1, "between_forms": ["A", "G"], "atoms_that_move_A": [["Cu", 2.48], ["Na", 1.07]], "Na_at_the_top": {"height_A": 1.0, "neighbours_A": {"Cu": [2.44, 2.55, 2.59, 2.61, 2.64, 2.64, 2.68, 2.69, 2.7, 2.74, 2.78]}, "next_atom_beyond_those_A": 3.07, "Voronoi_volume_A3": 13.4, "Bader_charge_e": 0.74}, "top_over_its_two_ends_eV": {"r²SCAN": [1.39, 0.11]}, "top_over_the_lowest_form_eV": {"r²SCAN": 1.39}}, {"hop": 2, "between_forms": ["C", "G"], "atoms_that_move_A": [["Cu", 2.24], ["Na", 1.26]], "Na_at_the_top": {"height_A": 1.11, "neighbours_A": {"Cu": [2.45, 2.56, 2.59, 2.62, 2.64, 2.66, 2.68, 2.69, 2.72, 2.72, 2.77]}, "next_atom_beyond_those_A": 3.39, "Voronoi_volume_A3": 13.6, "Bader_charge_e": 0.74}, "top_over_its_two_ends_eV": {"r²SCAN": [0.66, 0.13]}, "top_over_the_lowest_form_eV": {"r²SCAN": 1.41}}, {"hop": 3, "between_forms": ["E", "B"], "atoms_that_move_A": [["Cu", 2.49], ["Na", 1.8]], "Na_at_the_top": {"height_A": 0.88, "neighbours_A": {"Cu": [2.4, 2.57, 2.6, 2.66, 2.67, 2.8, 2.84, 2.84, 2.84, 2.86, 2.9]}, "next_atom_beyond_those_A": 3.19, "Voronoi_volume_A3": 14.7, "Bader_charge_e": 0.76}, "top_over_its_two_ends_eV": {"r²SCAN": [0.24, 0.71]}, "top_over_the_lowest_form_eV": {"r²SCAN": 1.41}}, {"hop": 4, "between_forms": ["one that isn't listed", "one that isn't listed"], "atoms_that_move_A": [["Cu", 2.28]], "Cu_at_the_top": {"height_A": 1.61, "neighbours_A": {"Cu": [2.37, 2.37, 2.37, 2.38, 2.65, 2.65, 2.67, 2.73, 2.79]}, "next_atom_beyond_those_A": 3.16, "Voronoi_volume_A3": 14.0, "Bader_charge_e": 0.06}, "top_over_the_lowest_form_eV": {"r²SCAN": 1.69}}, {"hop": 5, "between_forms": ["one that isn't listed", "one that isn't listed"], "atoms_that_move_A": [["Cu", 2.36]], "Cu_at_the_top": {"height_A": 2.2, "neighbours_A": {"Cu": [2.34, 2.35, 2.35, 2.35]}, "next_atom_beyond_those_A": 2.68, "Voronoi_volume_A3": 14.6, "Bader_charge_e": 0.03}, "top_over_the_lowest_form_eV": {"r²SCAN": 1.74}}, {"hop": 6, "between_forms": ["one that isn't listed", "D"], "atoms_that_move_A": [["Cu", 2.41]], "Cu_at_the_top": {"height_A": 2.71, "neighbours_A": {"Cu": [2.34, 2.34, 2.34, 2.36, 2.6, 2.76, 2.77, 2.92]}, "next_atom_beyond_those_A": 3.05, "Voronoi_volume_A3": 14.4, "Bader_charge_e": 0.04}, "top_over_the_lowest_form_eV": {"r²SCAN": 1.74}}, {"hop": 7, "between_forms": ["F", "D"], "atoms_that_move_A": [["Cu", 2.45]], "Cu_at_the_top": {"height_A": 2.74, "neighbours_A": {"Cu": [2.32, 2.33, 2.34, 2.36]}, "next_atom_beyond_those_A": 2.73, "Voronoi_volume_A3": 14.4, "Bader_charge_e": 0.02}, "top_over_its_two_ends_eV": {"r²SCAN": [0.53, 0.8]}, "top_over_the_lowest_form_eV": {"r²SCAN": 1.75}}], "lowest_route_along_[1-10]": {"hops_in_a_repeat": 4, "repeat_A": {"[1-10]": 2.53, "[33-2]": 0.0}, "highest_hop": 2, "migration_barrier_eV": {"r²SCAN": 1.41, "PBEsol": 1.41, "RPBE": 1.25}}, "lowest_route_along_[33-2]": {"hops_in_a_repeat": 11, "repeat_A": {"[1-10]": 1.26, "[33-2]": 4.19}, "highest_hop": 7, "migration_barrier_eV": {"r²SCAN": 1.75, "PBEsol": 1.8, "RPBE": 1.54}}}, {"defect": "Na as an interstitial, or on a site beside an interstitial Cu atom", "not_calculated": "The learned potential put this defect's forms, and any routes that it found, over 1 eV above another's."}], "result": {"in the perfect crystal": {"carried_in_r²SCAN_by": "Na in place of Cu, with one Cu vacancy", "activation_energy_eV": {"r²SCAN": 1.61, "PBEsol": 1.72, "RPBE": 1.37}}, "along [1-10]": {"carried_in_r²SCAN_by": "Na in place of Cu, with one Cu vacancy", "activation_energy_eV": {"r²SCAN": 1.41, "PBEsol": 1.41, "RPBE": 1.25}}, "along [33-2]": {"carried_in_r²SCAN_by": "Na in place of Cu, with one Cu vacancy", "activation_energy_eV": {"r²SCAN": 1.75, "PBEsol": 1.8, "RPBE": 1.54}}, "segregation_energy_eV_negative_if_bound": {"r²SCAN": -0.43, "PBEsol": -0.36, "RPBE": -0.45}, "easiest_top_over_the_lowest_state_in_the_perfect_crystal_eV": {"r²SCAN": 0.97, "PBEsol": 1.05, "RPBE": 0.8}, "easiest_direction_less_the_perfect_crystal_eV": {"r²SCAN": -0.2, "PBEsol": -0.31, "RPBE": -0.12}, "agreement": "The methods agree on the sign. In r²SCAN, PBEsol and RPBE the activation energy is lower along the boundary. They span 0.19 eV, or 61% of the largest.", "with_the_segregation_energy_counted": {"about": "That difference plus the segregation energy is the change in the activation energy of the flux of Na, while it's dilute and in equilibrium with the perfect crystal. A strongly bound one soon fills its sites, and then gains less.", "easiest_direction_less_the_perfect_crystal_eV": {"r²SCAN": -0.64, "PBEsol": -0.67, "RPBE": -0.57}, "agreement": "The methods agree on the sign. In r²SCAN, PBEsol and RPBE that flux has a lower activation energy along the boundary. They span 0.10 eV, or 15% of the largest."}, "log10_rates": {"about": "The common logarithm of (kT/h) exp(−E/kT), per second, with that activation energy as E. The prefactor is assumed, and entropies and correlation are left out, so it may be off by a few powers of ten.", "at_100_C": {"easiest direction": {"r²SCAN": -6.2, "PBEsol": -6.2, "RPBE": -4.0, "spread": 2.2}, "perfect crystal": {"r²SCAN": -8.9, "PBEsol": -10.3, "RPBE": -5.6, "spread": 4.7}}, "at_400_C": {"easiest direction": {"r²SCAN": 2.6, "PBEsol": 2.6, "RPBE": 3.8, "spread": 1.2}, "perfect crystal": {"r²SCAN": 1.1, "PBEsol": 0.3, "RPBE": 2.9, "spread": 2.6}}}}, "structures": {"of": "Na in place of Cu, with one Cu vacancy, at the boundary, relaxed in r²SCAN", "cell_A": [[5.0567, -8.3857, 0.0], [5.0567, 8.3857, 0.0], [0.0, 0.0, 24.0057]], "boundary_at_z_A": 12.0, "symbols": "Cu Cu Cu Cu Cu Cu Cu Cu Cu Cu Cu Cu Cu Cu Cu Cu Cu Cu Cu Cu Cu Cu Cu Cu Cu Cu Cu Cu Cu Cu Cu Cu Cu Cu Cu Cu Cu Cu Cu Cu Cu Cu Cu Cu Cu Cu Cu Cu Cu Cu Cu Cu Cu Cu Cu Cu Cu Cu Cu Cu Cu Cu Cu Cu Cu Cu Cu Cu Cu Cu Cu Cu Cu Cu Cu Cu Cu Cu Cu Cu Cu Cu Cu Cu Cu Cu Cu Cu Cu Cu Cu Cu Cu Cu Cu Cu Cu Cu Cu Cu Cu Cu Cu Cu Cu Cu Cu Cu Cu Cu Cu Cu Cu Cu Cu Cu Cu Cu Cu Cu Cu Cu Cu Cu Cu Cu Cu Cu Cu Cu Cu Cu Cu Cu Cu Cu Cu Cu Cu Cu Cu Cu Cu Cu Cu Cu Cu Cu Cu Cu Cu Cu Cu Cu Cu Cu Cu Cu Cu Cu Cu Cu Cu Cu Cu Cu Cu Cu Cu Cu Cu Cu Cu Cu Na", "lowest_form_A": [[3.16, 2.12, 0.0], [1.9, 0.2, 1.2], [1.9, 0.2, 22.81], [5.69, 2.12, 0.0], [4.42, 0.2, 1.2], [4.42, 0.2, 22.81], [6.95, 6.31, 0.0], [5.69, 4.39, 1.2], [5.69, 4.39, 22.81], [6.95, -2.08, 0.0], [5.69, -4.0, 1.2], [5.69, -4.0, 22.81], [8.22, 2.12, 0.0], [6.95, 0.2, 1.2], [6.95, 0.2, 22.81], [9.48, 6.31, 0.0], [8.22, 4.39, 1.2], [8.22, 4.39, 22.81], [9.48, -2.08, 0.0], [8.22, -4.0, 1.2], [8.22, -4.0, 22.81], [10.75, 2.12, 0.0], [9.48, 0.2, 1.2], [9.48, 0.2, 22.81], [1.9, 2.47, 2.21], [0.64, 0.57, 3.33], [3.16, 2.85, 4.38], [1.9, 0.95, 5.49], [1.91, 3.25, 6.56], [0.65, 1.34, 7.65], [3.16, 3.63, 8.74], [1.92, 1.74, 9.86], [0.54, 1.87, 12.0], [1.92, 1.74, 14.14], [3.16, 3.63, 15.27], [0.66, 1.34, 16.36], [1.91, 3.24, 17.45], [1.9, 0.95, 18.52], [3.16, 2.85, 19.62], [0.64, 0.57, 20.67], [1.9, 2.47, 21.8], [4.42, 2.47, 2.21], [3.16, 0.57, 3.33], [5.69, 2.85, 4.38], [4.43, 0.95, 5.48], [4.43, 3.23, 6.54], [3.16, 1.34, 7.65], [5.7, 3.61, 8.66], [4.43, 1.72, 9.78], [4.48, 3.96, 10.8], [3.31, 1.87, 12.0], [4.49, 3.96, 13.2], [4.43, 1.72, 14.23], [5.71, 3.61, 15.34], [3.17, 1.34, 16.36], [4.43, 3.23, 17.46], [4.43, 0.95, 18.53], [5.69, 2.85, 19.63], [3.16, 0.57, 20.67], [4.42, 2.47, 21.8], [5.69, 6.66, 2.2], [4.43, 4.76, 3.33], [6.96, 7.04, 4.38], [5.69, 5.14, 5.48], [5.7, 7.42, 6.53], [4.42, 5.52, 7.64], [6.97, 7.8, 8.66], [5.7, 5.89, 9.79], [5.72, 8.13, 10.79], [4.43, 6.23, 12.0], [5.73, 8.13, 13.21], [5.7, 5.89, 14.22], [6.97, 7.8, 15.34], [4.43, 5.52, 16.36], [5.7, 7.42, 17.48], [5.69, 5.14, 18.53], [6.96, 7.04, 19.63], [4.43, 4.76, 20.68], [5.69, 6.66, 21.8], [5.69, -1.72, 2.2], [4.43, -3.62, 3.33], [6.96, -1.34, 4.37], [5.7, -3.24, 5.48], [5.7, -0.96, 6.53], [4.45, -2.87, 7.64], [6.97, -0.59, 8.69], [5.72, -2.49, 9.84], [5.66, -0.15, 10.79], [4.47, -2.15, 12.0], [5.67, -0.15, 13.22], [5.72, -2.49, 14.17], [6.97, -0.59, 15.31], [4.45, -2.87, 16.37], [5.7, -0.96, 17.48], [5.7, -3.24, 18.53], [6.96, -1.34, 19.63], [4.43, -3.62, 20.68], [5.69, -1.72, 21.8], [6.95, 2.47, 2.21], [5.69, 0.57, 3.33], [8.23, 2.85, 4.38], [6.96, 0.94, 5.47], [6.96, 3.23, 6.53], [5.7, 1.32, 7.63], [8.24, 3.61, 8.66], [6.97, 1.72, 9.78], [6.97, 3.99, 10.8], [5.74, 2.08, 12.0], [6.98, 3.99, 13.2], [6.98, 1.72, 14.22], [8.24, 3.61, 15.34], [5.7, 1.32, 16.38], [6.96, 3.23, 17.48], [6.96, 0.94, 18.54], [8.23, 2.85, 19.63], [5.69, 0.57, 20.68], [6.95, 2.47, 21.8], [8.22, 6.66, 2.2], [6.96, 4.76, 3.33], [9.49, 7.04, 4.38], [8.23, 5.14, 5.48], [8.23, 7.42, 6.53], [6.97, 5.52, 7.62], [9.49, 7.8, 8.66], [8.24, 5.89, 9.79], [8.22, 8.13, 10.79], [6.98, 6.23, 12.0], [8.22, 8.13, 13.21], [8.24, 5.89, 14.22], [9.5, 7.8, 15.34], [6.97, 5.52, 16.38], [8.23, 7.43, 17.48], [8.23, 5.14, 18.53], [9.49, 7.04, 19.63], [6.96, 4.76, 20.67], [8.22, 6.66, 21.8], [8.22, -1.72, 2.2], [6.96, -3.62, 3.33], [9.49, -1.34, 4.38], [8.22, -3.24, 5.48], [8.22, -0.96, 6.53], [6.97, -2.86, 7.66], [9.5, -0.58, 8.66], [8.22, -2.49, 9.84], [8.28, -0.15, 10.79], [6.98, -1.79, 12.0], [8.29, -0.16, 13.22], [8.23, -2.49, 14.16], [9.5, -0.58, 15.34], [6.97, -2.86, 16.35], [8.22, -0.96, 17.48], [8.22, -3.24, 18.53], [9.49, -1.34, 19.63], [6.96, -3.62, 20.68], [8.22, -1.72, 21.8], [9.48, 2.47, 2.21], [8.22, 0.57, 3.33], [10.75, 2.85, 4.38], [9.49, 0.95, 5.48], [9.5, 3.23, 6.54], [8.23, 1.32, 7.63], [10.78, 3.63, 8.74], [9.52, 1.72, 9.78], [9.47, 3.96, 10.8], [8.21, 2.08, 12.0], [9.47, 3.96, 13.2], [9.52, 1.72, 14.23], [10.78, 3.63, 15.27], [8.23, 1.32, 16.38], [9.5, 3.23, 17.46], [9.49, 0.95, 18.53], [10.76, 2.85, 19.62], [8.22, 0.57, 20.68], [9.48, 2.47, 21.8], [1.92, 4.1, 12.0]], "top_of_the_easiest_route_A": [[3.16, 2.12, 0.0], [1.9, 0.2, 1.2], [1.9, 0.2, 22.81], [5.69, 2.12, 0.0], [4.42, 0.2, 1.2], [4.42, 0.2, 22.81], [6.95, 6.31, 0.0], [5.69, 4.39, 1.2], [5.69, 4.39, 22.81], [6.95, -2.08, 0.0], [5.69, -4.0, 1.2], [5.69, -4.0, 22.81], [8.22, 2.12, 0.0], [6.95, 0.2, 1.2], [6.95, 0.2, 22.81], [9.48, 6.31, 0.0], [8.22, 4.39, 1.2], [8.22, 4.39, 22.81], [9.48, -2.08, 0.0], [8.22, -4.0, 1.2], [8.22, -4.0, 22.81], [10.75, 2.12, 0.0], [9.48, 0.2, 1.2], [9.48, 0.2, 22.81], [1.9, 2.47, 2.2], [0.64, 0.58, 3.33], [3.17, 2.86, 4.37], [1.9, 0.96, 5.47], [1.91, 3.25, 6.51], [0.65, 1.36, 7.63], [3.2, 3.62, 8.64], [1.91, 1.66, 9.76], [0.6, 1.94, 12.08], [1.83, 3.93, 13.34], [1.89, 1.67, 14.24], [3.16, 3.59, 15.36], [0.63, 1.31, 16.38], [1.89, 3.21, 17.48], [1.89, 0.93, 18.54], [3.16, 2.84, 19.63], [0.63, 0.56, 20.68], [1.9, 2.47, 21.8], [4.43, 2.48, 2.2], [3.17, 0.57, 3.32], [5.7, 2.86, 4.37], [4.44, 0.96, 5.46], [4.45, 3.25, 6.51], [3.17, 1.35, 7.61], [5.72, 3.62, 8.66], [4.42, 1.74, 9.8], [4.5, 4.0, 10.78], [3.18, 2.0, 12.04], [4.38, 3.97, 13.18], [4.42, 1.7, 14.23], [5.69, 3.6, 15.31], [3.16, 1.3, 16.39], [4.43, 3.22, 17.47], [4.43, 0.94, 18.54], [5.69, 2.84, 19.63], [3.16, 0.56, 20.68], [4.42, 2.47, 21.8], [5.69, 6.67, 2.2], [4.43, 4.77, 3.33], [6.96, 7.05, 4.37], [5.71, 5.16, 5.47], [5.71, 7.44, 6.53], [4.46, 5.55, 7.62], [6.99, 7.78, 8.67], [5.74, 5.91, 9.79], [5.72, 8.17, 10.81], [4.44, 6.24, 11.99], [5.7, 8.12, 13.22], [5.7, 5.86, 14.19], [6.96, 7.77, 15.34], [4.43, 5.51, 16.37], [5.69, 7.41, 17.48], [5.69, 5.13, 18.53], [6.95, 7.03, 19.64], [4.42, 4.76, 20.68], [5.68, 6.66, 21.8], [5.69, -1.72, 2.2], [4.43, -3.62, 3.32], [6.97, -1.33, 4.38], [5.7, -3.23, 5.47], [5.71, -0.94, 6.53], [4.44, -2.83, 7.63], [6.98, -0.55, 8.67], [5.68, -2.37, 9.77], [5.73, -0.13, 10.81], [4.49, -1.96, 12.01], [5.7, -0.16, 13.22], [5.68, -2.51, 14.17], [6.96, -0.6, 15.33], [4.42, -2.87, 16.36], [5.69, -0.97, 17.48], [5.68, -3.26, 18.53], [6.95, -1.35, 19.63], [4.42, -3.63, 20.68], [5.69, -1.72, 21.8], [6.96, 2.47, 2.2], [5.7, 0.57, 3.33], [8.22, 2.86, 4.36], [6.97, 0.96, 5.48], [6.98, 3.25, 6.53], [5.7, 1.35, 7.62], [8.26, 3.64, 8.71], [6.98, 1.73, 9.78], [5.67, 2.09, 12.02], [7.0, 3.95, 13.18], [6.96, 1.71, 14.23], [8.23, 3.61, 15.31], [5.69, 1.31, 16.38], [6.95, 3.22, 17.47], [6.96, 0.94, 18.53], [8.21, 2.84, 19.63], [5.69, 0.56, 20.68], [6.95, 2.47, 21.8], [8.22, 6.67, 2.2], [6.96, 4.77, 3.32], [9.49, 7.05, 4.37], [8.23, 5.16, 5.46], [8.24, 7.44, 6.52], [6.99, 5.53, 7.63], [9.49, 7.84, 8.67], [8.28, 5.86, 9.85], [8.24, 8.18, 10.8], [7.0, 6.22, 12.0], [8.21, 8.15, 13.22], [8.26, 5.84, 14.16], [9.48, 7.78, 15.33], [6.96, 5.5, 16.36], [8.22, 7.41, 17.49], [8.21, 5.13, 18.53], [9.48, 7.03, 19.64], [6.95, 4.75, 20.68], [8.22, 6.66, 21.8], [8.22, -1.72, 2.2], [6.96, -3.62, 3.33], [9.49, -1.33, 4.38], [8.23, -3.23, 5.48], [8.24, -0.94, 6.54], [6.97, -2.85, 7.65], [9.53, -0.52, 8.67], [8.28, -2.42, 9.77], [8.27, -0.18, 10.8], [6.98, -1.98, 12.04], [8.26, -0.21, 13.23], [8.22, -2.51, 14.19], [9.49, -0.6, 15.34], [6.94, -2.88, 16.36], [8.22, -0.98, 17.47], [8.21, -3.26, 18.52], [9.48, -1.35, 19.63], [6.95, -3.63, 20.68], [8.22, -1.72, 21.8], [9.48, 2.47, 2.2], [8.22, 0.57, 3.33], [10.75, 2.86, 4.37], [9.49, 0.96, 5.48], [9.48, 3.25, 6.51], [8.25, 1.37, 7.65], [10.74, 3.63, 8.61], [9.52, 1.84, 9.89], [6.98, 3.96, 10.8], [8.15, 1.96, 12.03], [9.25, 4.08, 11.71], [9.48, 1.75, 14.2], [10.71, 3.6, 15.36], [8.22, 1.32, 16.37], [9.47, 3.22, 17.48], [9.48, 0.94, 18.53], [10.74, 2.84, 19.63], [8.22, 0.56, 20.68], [9.48, 2.47, 21.8], [1.79, 4.03, 10.89]]}, "run_times": ["search for forms and paths on the learned potential PET-MAD, 14 runs (107 to 176 atoms): 2 to 2,418 s each on 8 vCPUs (AMD EPYC, Intel Xeon).", "search for forms and paths on the learned potential PET-MAD, 2 runs (175 to 177 atoms): 2,221 to 3,402 s each on 16 vCPUs (Intel Xeon).", "force constants on the learned potential PET-MAD, from which DFT's optimiser starts, 12 runs (175 to 176 atoms): 48 to 336 s each on 8 vCPUs (AMD EPYC, Intel Xeon).", "r²SCAN relaxations of forms, paths and saddles in the DFT code, 14 runs (175 to 176 atoms): 10 to 70 s each on one H100.", "r²SCAN single point, with a search for lower electronic states, in the DFT code, 21 runs (107 to 176 atoms): 35 to 81 s each on one H100.", "PBEsol stresses of the perfect crystal, for its lattice, in the DFT code (1 atoms): 4 s on 16 vCPUs (AMD EPYC).", "PBEsol single point, with a search for lower electronic states, in the DFT code, 7 runs (175 to 176 atoms): 27 to 38 s each on one H100.", "RPBE stresses of the perfect crystal, for its lattice, in the DFT code (1 atoms): 5 s on 16 vCPUs (AMD EPYC).", "RPBE single point, with a search for lower electronic states, in the DFT code, 7 runs (175 to 176 atoms): 28 to 37 s each on one H100.", "r²SCAN single point, with a search for lower electronic states, in the DFT code, 2 runs (108 to 176 atoms): 371 to 789 s each on 16 vCPUs (AMD EPYC).", "PBEsol single point, with a search for lower electronic states, in the DFT code (176 atoms): 521 s on 16 vCPUs (AMD EPYC).", "RPBE single point, with a search for lower electronic states, in the DFT code (176 atoms): 469 s on 16 vCPUs (AMD EPYC).", "r²SCAN relaxations of forms, paths and saddles in the DFT code, 5 runs (107 to 108 atoms): 194 to 372 s each on 8 vCPUs (AMD EPYC 9755).", "PBEsol single point, with a search for lower electronic states, in the DFT code, 4 runs (107 to 108 atoms): 311 to 604 s each on 8 vCPUs (AMD EPYC, AMD EPYC 9755).", "RPBE single point, with a search for lower electronic states, in the DFT code, 4 runs (107 to 108 atoms): 339 to 777 s each on 8 vCPUs (AMD EPYC, AMD EPYC 9755)."]}